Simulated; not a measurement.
{"formula": "CaLaAuTe3", "space_group": "P2_1/m", "property": "orbital make-up of the electronic states", "method": {"name": "r²SCAN+rVV10, with Löwdin's projections of the states", "program": "our DFT code", "known_error": "In our tests on 61 crystals, our DFT code and VASP agreed within 0.05 eV on a centre and 1 point on a share nine times in ten, but another choice of orbitals often changes a share by 10 to 60% of itself, and typically moves a centre by 0.1 eV, or by 0.3 for an early metal's d and 0.7 for a metal's p."}, "notes": ["Our DFT code projects the states on free atoms' orbitals, made orthogonal by Löwdin's method, and our own script averages over energy, so counts and shares are approximate.", "A shell's centre is the mean energy of the middle 80% of its filled states, over all its element's atoms, and its marks are the means around their 10% and 90% points. Its count includes its share of the bonds, so a formally empty shell has one too.", "Energies are from the valence-band top, and states are counted down to −12 eV, or −17 for La 5d, Te 5s and Te 5p. A shell may have gaps between its marks, so its centre is a mean and needn't be a level. Weight in a distant band can pull a mark far out, and the centre too.", "The shares of the highest filled and the lowest empty state are means over any states that are degenerate with them. Those within 0.3 eV can differ, since a flatter band nearby can outweigh that state.", "The rest of the states lies in shells that aren't named, such as most elements' outer s, or in no orbital, as between the atoms. Most metals' empty p shells aren't projected on, so their neighbours' counts and shares take in part of that weight.", "The empty d shell of Ca is projected on for the shares, and not for the counts.", "The d shells of Ca and La are wide enough to take in part of the neighbours' states, so their weight in the filled states can be too high.", "The f shell of La is empty in the free atom, so its count is mixed in from other states, and its weight in the filled states depends much on the projection.", "These states are calculated without spin–orbit coupling, which would split Au 5d and Te 5p.", "The remaining notes are on the crystal's structure and ground state.", "Without spin–orbit coupling, a narrow gap in r²SCAN+rVV10 of a compound of Sb, Te, Hg or Tl can be too wide as well as too narrow."], "structure": {"cell": {"a": 8.676, "b": 4.357, "c": 10.254, "beta": 101.86}, "sites": [["Ca", "2e", 0.2036, 0.25, 0.2774], ["La", "2e", 0.6841, 0.25, 0.1733], ["Au", "2e", 0.0914, 0.25, 0.5837], ["Te", "2e", 0.0553, 0.25, 0.8472], ["Te", "2e", 0.5902, 0.25, 0.8459], ["Te", "2e", 0.7304, 0.25, 0.4863]], "relaxed_in": "r²SCAN+rVV10", "starting_structure": "a calculated one from the Open Quantum Materials Database"}, "values": {"filled_shells": {"La 5d": {"electrons_per_atom": 1.9, "centre_eV": null, "lower_mark_eV": null, "upper_mark_eV": -1.2}, "La 4f": {"electrons_per_atom": 0.2, "centre_eV": -1.55, "lower_mark_eV": -4.4, "upper_mark_eV": -0.7}, "Au 5d": {"electrons_per_atom": 9.8, "centre_eV": -4.11, "lower_mark_eV": -5.1, "upper_mark_eV": -2.1}, "Te 5s": {"electrons_per_atom": 1.8, "centre_eV": -10.93, "lower_mark_eV": -11.4, "upper_mark_eV": -8.9}, "Te 5p": {"electrons_per_atom": 4.7, "centre_eV": -2.38, "lower_mark_eV": -4.5, "upper_mark_eV": -1.0}}, "shares_within_0.3_eV_of_the_valence_band_top_percent": {"Te 5p": 67, "Au 5d": 21, "Ca 3d": 5, "La 5d": 3, "La 4f": 1, "the rest": 2}, "shares_within_0.3_eV_of_the_conduction_band_bottom_percent": {"La 5d": 55, "Ca 3d": 18, "Te 5p": 11, "La 4f": 2, "Au 5d": 1, "Te 5s": 1, "the rest": 12}, "shares_of_the_highest_filled_state_percent": {"Te 5p": 71, "Au 5d": 20, "Ca 3d": 4, "La 5d": 2, "La 4f": 2, "the rest": 1}, "shares_of_the_lowest_empty_state_percent": {"La 5d": 60, "Ca 3d": 19, "Te 5p": 7, "Au 5d": 1, "the rest": 12}}, "ground_state": {"method": "r²SCAN+rVV10", "program": "our DFT code", "energy_above_hull_meV_per_atom": 96, "magnetic_order": "none"}, "notes_on_the_results": {"notes": ["Part of La 5d lies far down, among the s bands, which pull its lower mark down to −9.3 eV, and can pull its centre too, which comes out at −3.02 eV, so neither is given as a value."]}, "run_times": {"this_property": ["Our DFT code, r²SCAN+rVV10 single point with density of states, 2 runs (12 atoms, 84 k-points, 546-point k-mesh for the density of states): 36 to 41 s each on 16 vCPUs (AMD EPYC).", "Of these, the runs added for the analysis of the shells (methods run: r²SCAN+rVV10) used 11 vCPU-minutes.", "Of these, the runs added for the analysis of the band edges (methods run: r²SCAN+rVV10) used 9.6 vCPU-minutes.", "A calculation may also rest on runs that weren't added for it."]}}